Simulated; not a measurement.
{"formula": "K2S3", "space_group": "Cmc2_1", "property": "barrier to an ion's migration", "of": {"ion": "K", "charge": 1, "mechanism": "interstitial", "path": "the easiest"}, "method": {"name": "HSE06 in a supercell, on paths from nudged elastic bands in the learned potential PET-MAD", "program": "The DFT code, with UPET 0.3.1 and ASE 3.30 for the paths", "known_error": "In our tests on 21 barriers of charged defects in insulators, nearly all of them vacancies, HSE06 missed the measured one by 0.16 eV on average and was too low in 17, where r²SCAN missed by 0.13 eV."}, "notes": ["The barrier is the least energy, above the lowest form of one isolated interstitial, at which the hops that were found join into an endless path. The energy to make the interstitial, its binding to other defects, and zero-point motion are left out.", "The supercell has 80 atoms and repeats every 14.3 Å, with the crystal's lattice held. The interstitial is made by adding K⁺, against a uniform background charge, so no polaron goes with it. The lattice is r²SCAN+rVV10's, and HSE06's own could give another barrier. Nothing is added to HSE06 for the dispersion forces that the ground state's method has. The potential has no notion of charge, so its own energies may be those of another charge.", "The potential's own figures, the hops' lengths and the size corrections come from structures that the learned potential PET-MAD relaxed and DFT didn't. The potential was trained on r²SCAN, and has no notion of charge.", "Each energy has its own size correction, for the strain between the defect and its periodic copies, which the potential finds in a cell of 320 atoms.", "HSE06 samples the supercell's whole zone with one special k-point.", "An element's sites are numbered in the order in which the structure lists them.", "The search follows a limited number of forms and hops, and can miss a lower path.", "Fixed settings of the search for hops, unless a run says otherwise: BFGS relaxes the defect's forms to 0.015 eV/Å or for 150 steps, whichever comes first. Each hop is first relaxed halfway along, in up to 5 of the roomiest ways past the atoms in between. Only hops that may bear on a barrier, and a few more, get a band, by one of those ways. Another way gets one only if its middle lies below that band's top, so a lower way can be missed. A band starts with 5 to 9 images between its ends, and has springs of 1 eV/Å² and the improved tangent. FIRE moves it to 0.3 eV/Å or for 25 steps, and then, with its top image climbing and looser limits for the others, to 0.04 eV/Å or for 80 steps. A band that passes a resting place is split there. A top image that hasn't settled is then moved on its own, by BFGS. A hop is given up if its ends relax to other places, if over 0.12 eV/Å is left on its top image, or if an atom jumps over 2.2 Å between images. In a larger cell BFGS relaxes each form and saddle to 0.01 eV/Å or for 110 steps, with a saddle kept from moving along its unstable mode, or along its band if none is found. It counts as lost there if its fastest atom's distance to one of its 4 nearest neighbours changes by over 0.3 Å. Any band still running 120 minutes into the search is stopped, and so is any relaxation at 180 minutes.", "Fixed settings of the denser bands in PET-MAD: up to 12 hops that still have no saddle, and may decide the easiest path or the barrier that was asked for, get such bands from two starts, and keep the lower. Those have 7 to 35 images between their ends, whatever number the run has set, and springs of 5 eV/Å². FIRE moves them whole for up to 250 steps, and only then do their top images climb, by BFGS. They are given up 220 minutes into the search, and in this potential the search's other two limits on time are 180 minutes longer than usual.", "Fixed settings of DFT's correction of a hop: it takes up to 10 quasi-Newton steps, which start from the potential's force constants and move no atom over 0.2 Å. They end once the next is predicted to change the energy by under 0.02 eV, or 0.06 after the last that is allowed, and that change is added. A saddle whose first forces reach 0.15 eV/Å (rms) is also tested by a step off it, if any step is left. HSE06 takes its own such steps after the semilocal functional's, from that one's geometry and force constants wherever it has settled the cell.", "The remaining notes are on the crystal's structure and ground state.", "The gap in r²SCAN+rVV10 is typically 20 to 30% too narrow, by our tests."], "caution": "Some of these results are doubtful; see the notes after them.", "values": {"barrier_eV": 0.2, "path_crosses_the_crystal": "along c", "hops_calculated_in_DFT": [{"between": "form A and form A", "atoms_move_by_Å": [2.75, 2.01], "saddle_above_the_lowest_form_eV": 0.2}], "neighbours_of_the_ion_that_moves_farthest": {"at_the_limiting_saddle": "5 S at 2.87 to 3.08 Å and 2 K at 3.10 to 3.18 Å", "nearest_other_atom_there": "S at 3.67 Å", "nearest_S_there_had_they_not_moved": "2.14 to 3.07 Å"}, "size_correction_in_the_barrier_eV": 0.0, "by_the_learned_potential_alone": {"barrier_eV": 0.25, "energies_along_the_limiting_hop_without_size_correction_eV": [0.0, 0.17, 0.24, 0.26, 0.22, 0.09, 0.0], "limiting_hop_bows_by_Å": 0.0}}, "structure": {"cell": {"a": 7.263, "b": 9.904, "c": 7.325}, "sites": [["K", "4a", 0, 0.077, 0], ["K", "4a", 0, 0.395, 0.2266], ["S", "4a", 0, 0.2956, 0.6811], ["S", "8b", 0.2298, 0.341, 0.8424]], "relaxed_in": "r²SCAN+rVV10", "starting_structure": "a measured one from the Crystallography Open Database"}, "ground_state": {"method": "r²SCAN+rVV10", "program": "dft", "energy_above_hull_meV_per_atom": 0, "magnetic_order": "none"}, "notes_on_the_results": {"notes": ["As the potential relaxes it, without DFT, the interstitial can rest in several forms. Form A is at (0.50, 0.12, 0.00), with 7 S at 2.86 to 3.29 Å and 2 K at 2.83 to 3.09 Å (1 atom of S has moved 1.3 Å). Form B, which is 0.39 eV higher, is a pair of K atoms 2.96 Å apart, in place of one on a site of K1. Form C, which is 0.35 eV higher, is at (0.50, 0.40, 0.17), with 5 S at 2.76 to 3.15 Å and 2 K at 2.84 to 3.02 Å. Form D, which is 0.40 eV higher, is a pair of K atoms 2.87 Å apart, in place of one on a site of K2.", "For comparison, r²SCAN+rVV10 by the DFT code puts the limiting saddle 0.25 eV above the same form of the interstitial, with the same correction for the cell's size, where HSE06 has 0.20. r²SCAN+rVV10's forces were already small for the interstitial, which it left as the potential had relaxed it.", "On the interstitial as the potential had relaxed it, HSE06 found forces of 0.25 eV/Å (rms), and took 1 step, which moved atoms by up to 0.04 Å. On the saddle as r²SCAN+rVV10 had relaxed it, HSE06 found forces of 0.19 eV/Å (rms), and took 1 step, which moved atoms by up to 0.06 Å.", "Of 38 candidate hops, the potential has a finished band for 30. The search dropped 7 of the 38 beforehand, for lying over about 5 eV halfway or for sliding to another resting place. With no correction for the cell's size, it has the limiting hop's top at 0.26 eV. The lowest hops that this calculation left to the potential are one from form B to form D, in which 3 atoms move together, by 1.36, 1.14 and 1.13 Å, with its top at 0.39 eV; one from form A to form D, in which 2 atoms move together, by 1.58 and 1.53 Å, at 0.40 eV; one from form A to form D, in which 2 atoms move, but not in step, by 2.50 and 1.36 Å, at 0.41 eV. Those with no finished band include one from form A to form C, of 3.06 Å, whose roughly relaxed middle lies at 1.53 eV.", "HSE06's barrier was sought only for the easiest path. In the semilocal functional, the easiest path takes 0.25 eV, and joining hops into one network in all three directions takes 0.77 eV, by a calculation that rests partly on structures which only the potential relaxed.", "To the potential this lattice is squeezed, with a mean pressure of 0.7 GPa, which can shift its own values.", "In the supercell the potential has 0.26 eV for the saddle that limits its own easiest path, and on the same structures, with no atom moved, a second potential, PET-OMat, has 0.22 eV.", "The remaining notes are on the crystal's structure and ground state.", "Learned potentials relaxed some other structures of this formula and put them higher, and DFT didn't calculate them, so one may still be lower."]}, "run_times": {"this_property": ["HSE06 single point, 6 runs: from 13 s (10 atoms, 3×3×3 k-mesh) to 78 s (81 atoms, 1 k-point, charged cell) on 16 vCPUs (AMD EPYC), summing to 5.7 min.", "r²SCAN+rVV10 single point (10 atoms, 3×3×3 k-mesh): 5 s on 4 vCPUs (AMD EPYC).", "r²SCAN+rVV10 single point, 3 runs (81 atoms, 1 k-point, charged cell): 11 to 13 s each on 16 vCPUs (AMD EPYC), summing to 36 s.", "The learned potential PET-MAD, relaxations and nudged elastic bands for an interstitial's hops, then single points of the smaller cell in PET-OMat (81 atoms, at least 30 paths, minima and saddles relaxed again with 321 atoms): 47 min on 16 vCPUs (AMD EPYC).", "The learned potential PET-MAD, finite-difference Hessian to precondition DFT's steps, 2 runs (81 atoms): 62 to 66 s each on 4 vCPUs (Intel Xeon).", "Together these used 14 vCPU-hours."]}}